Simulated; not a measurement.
{"formula": "InTeI", "space_group": "P2_1/c", "property": "electric field gradients and quadrupole couplings", "method": {"name": "r²SCAN+rVV10", "program": "dft", "known_error": "In our tests on 74 crystals, 83 quadrupole couplings of various elements lay typically 10% from the measured ones, and within 25% four times in five, though small ones can be far off."}, "notes": ["The gradients are for atoms at rest. Vzz is the tensor's principal value of largest size. A coupling is the size of eQVzz/h, for the isotope's tabulated quadrupole moment Q (Stone, IAEA, INDC(NDS)-0833, 2021).", "Spin–orbit coupling is left out, which can move the gradients at and beside In, Te and I. In our tests it moved some heavy elements' by next to nothing, and Bi's in Bi₂Se₃ by over half.", "The remaining notes are on the crystal's structure and ground state.", "The gap in r²SCAN+rVV10 is typically 20 to 30% too narrow, by our tests.", "With spin–orbit coupling a gap in r²SCAN+rVV10 is usually too narrow, so it needn't be nearer the real one than the gap without."], "values": {"sites": {"In": {"Vzz_1e21_V_per_m2": -4.52, "asymmetry": 0.69, "isotope": "115In", "quadrupole_coupling_size_MHz": 84.4, "highest_NQR_line_MHz": 13.5}, "Te": {"Vzz_1e21_V_per_m2": -17.0, "asymmetry": 0.58}, "I": {"Vzz_1e21_V_per_m2": 51.0, "asymmetry": 0.06, "Vzz_axis": "towards a neighbouring In", "isotope": "127I", "quadrupole_coupling_size_MHz": 849, "highest_NQR_line_MHz": 254}}}, "structure": {"cell": {"a": 8.061, "b": 7.739, "c": 8.412, "beta": 116.94}, "sites": [["In", "4e", 0.0327, 0.1957, 0.3874], ["Te", "4e", 0.1921, 0.6384, 0.9348], ["I", "4e", 0.3362, 0.1101, 0.1004]], "relaxed_in": "r²SCAN+rVV10", "starting_structure": "a measured one from the Crystallography Open Database"}, "ground_state": {"method": "r²SCAN+rVV10", "program": "dft", "energy_above_hull_meV_per_atom": 0, "magnetic_order": "none"}, "notes_on_the_results": {"notes": ["Among the atoms of I, Vzz lies along 2 different directions.", "By Löwdin's projections, I's p orbital along the axis of Vzz holds 1.52 electrons, and the two across it 1.89 each on average. These counts move charge from anions to cations, so they compare only between sites with like neighbours, and to about 0.03 electron. In our tests such counts followed large changes of a gradient, but not always those of about 10%."]}, "run_times": {"this_property": ["r²SCAN+rVV10 single point with electric field gradients (12 atoms, 90 k-points): 15 s on 16 vCPUs (AMD EPYC).", "r²SCAN+rVV10 single point (12 atoms, 90 k-points): 18 s on 16 vCPUs (AMD EPYC).", "Together these used 8.8 vCPU-minutes."]}}